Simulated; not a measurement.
{"formula": "V5W3O20", "space_group": "P-1", "property": "refractive index and optical absorption", "method": {"name": "r²SCAN+U by independent particles, moved to HSE06's gap, without excitons, local fields, phonons or spin–orbit coupling", "program": "dft", "known_error": "We have no test on magnets, and in our tests on 54 other crystals with direct gaps over 1.2 eV, it missed the refractive index measured below the gap by 3% on average."}, "notes": ["HSE06 can hold up moments and open a false gap in a compound that is really a metal, as many with one d electron or a mixed valence are.", "The onsets share the error of HSE06's gap. In our tests on seven magnetic oxides of Ti or V, HSE06's gap was 0.9 to 2.2 eV wider than the measured one.", "The remaining notes are on the crystal's structure and ground state.", "r²SCAN+U can choose the wrong magnetic order, or give one to a crystal that really has none.", "A U can give moments to a compound with one d electron that really has none, as it does the metal SrVO₃, and VO₂, whose ions really pair."], "caution": "Some of these results are doubtful; see the notes after them.", "structure": {"cell": {"a": 7.424, "b": 7.872, "c": 12.699, "alpha": 90.66, "beta": 107.17, "gamma": 90.1}, "sites": [["V", "2i", 0.1715, 0.2026, 0.3428], ["V", "2i", 0.1717, 0.1973, 0.8451], ["V", "2i", 0.1741, 0.7077, 0.3483], ["V", "2i", 0.1787, 0.7047, 0.8389], ["V", "2i", 0.3216, 0.7917, 0.6405], ["W", "2i", 0.3173, 0.787, 0.1406], ["W", "2i", 0.3216, 0.2839, 0.6432], ["W", "2i", 0.3201, 0.2884, 0.145], ["O", "2i", 0.0885, 0.2547, 0.1811], ["O", "2i", 0.097, 0.7489, 0.1829], ["O", "2i", 0.0986, 0.2448, 0.6842], ["O", "2i", 0.1027, 0.7476, 0.687], ["O", "2i", 0.1764, 0.5032, 0.8454], ["O", "2i", 0.1717, 0.9993, 0.3469], ["O", "2i", 0.1747, 0.9951, 0.8531], ["O", "2i", 0.1773, 0.5042, 0.3522], ["O", "2i", 0.2377, 0.7478, 0.9952], ["O", "2i", 0.2402, 0.2576, -0.0006], ["O", "2i", 0.2502, 0.2501, 0.4994], ["O", "2i", 0.2533, 0.7577, 0.505], ["O", "2i", 0.3175, 0.0092, 0.143], ["O", "2i", 0.3252, -0.0008, 0.6532], ["O", "2i", 0.3243, 0.5104, 0.1501], ["O", "2i", 0.3279, 0.5033, 0.6517], ["O", "2i", 0.413, 0.757, 0.3154], ["O", "2i", 0.4161, 0.7466, 0.8331], ["O", "2i", 0.4188, 0.247, 0.8229], ["O", "2i", 0.4151, 0.2466, 0.3113]], "relaxed_in": "r²SCAN+U (U = 1 eV on V and 3 eV on W)", "starting_structure": "a calculated one from the Materials Project"}, "values": {"refractive_index_at_long_wavelengths": 2.25, "electronic_permittivity": 5.06, "refractive_index_at_589_nm": 2.75, "refractive_index_at_589_nm_by_polarisation": {"at 10° from b": 2.38, "at 26° from a": 2.7, "at 45° from c": 3.12}, "birefringence_at_long_wavelengths": 0.161, "birefringence_at_589_nm": 0.747, "abbe_number": null, "onset_of_direct_absorption_at_1_per_μm_eV": 1.96, "onset_above_band_gap_eV": 0.13, "onset_of_direct_absorption_at_10_per_μm_eV": 2.13, "direct_absorption_at_589_nm_per_μm": 6.3, "efficiency_of_an_ideal_solar_cell_0.5_μm_thick_by_direct_absorption_percent": 14.2}, "ground_state": {"method": "r²SCAN+U", "program": "dft", "energy_above_hull_meV_per_atom": 25, "magnetic_order": "ferromagnetic", "kind_of_order_is_decided_in_this_method": false}, "notes_on_the_results": {"notes": ["Every transition is moved up by 1.21 eV, which makes the least direct gap 1.89 eV, as in HSE06. The band gap in HSE06 is 1.84 eV, and without a phonon or the flip of a spin nothing is absorbed between the two.", "The transition across r²SCAN+U's least direct gap, at Γ, is weak: its Kane energy 2|p|²/m is 0.02 eV, as a mean over polarisations. No transition at that point up to 3.0 eV higher has a mean Kane energy of 1 eV.", "Some polarisation reaches 1 per μm at 1.91 eV, but from 2.35 to 2.80 eV none does, and only at 3.10 eV do they all. The first polarisation lies nearly perpendicular to the ab plane and the last nearly perpendicular to the ac plane, 87° apart. In between, the strongest absorption falls back to 0.00 per μm, at 2.48 eV.", "Up to 9 eV, the mean ε₂, smoothed by 0.1 eV, has peaks of 1.8 at 2.2 eV, 1.7 at 3.4 eV and 7.5 at 6.5 eV.", "Light of 589 nm lies above the direct gap, so the index there is the real part of a complex one, which we haven't tested and which can change fast with the wavelength. The mean index doesn't rise from 656 nm to 486, where it is 2.47 and 2.30, so it has no Abbe number.", "Sunlight (AM1.5G) offers 18.6 mA/cm² above the band gap of 1.84 eV, of which a film 500 nm thick on a mirror, with no reflection at its front, absorbs 10.1 by direct transitions. With only the radiative loss of a perfect absorber with that gap, a film's efficiency would be 14.2%. That is as uncertain as the absorption near the edge.", "The shift exceeds the gap that it corrects, so the strength of the absorption near the edge is uncertain. Where that absorption is strong, the index is uncertain too, even at long wavelengths. In a magnet one shift for all transitions is crude, and those within an ion's own shell, which colour many such crystals, are missing. If p, d or f levels of W form a band edge, spin–orbit coupling mixes them, which can brighten a weak or forbidden transition, though not one that parity forbids, and can shrink the spread between polarisations.", "A weaker band lies below the main absorption, and the onset at 1 per μm may be either's.", "The remaining notes are on the crystal's structure and ground state.", "The magnetic order is undecided, since the lowest states are too close to rank with confidence.", "The gap depends on the order: in r²SCAN+U and on the same k-points, another state, with opposed spins and no net moment, has a gap that is 0.10 eV wider."]}, "run_times": {"this_property": ["HSE06 single point with band energies (56 atoms, 12 k-points, bands at 7 k-points, spin-polarised): 1.9 min on 32 vCPUs (AMD EPYC).", "r²SCAN+U single point with independent-particle optics (56 atoms, 60 k-points, 467 bands, k·p interpolation between the k-points, spin-polarised): 6.3 min on 16 vCPUs (AMD EPYC).", "r²SCAN+U single point with independent-particle optics (56 atoms, 60 k-points, 1 k-point for the optics, 150 empty bands, spin-polarised): 6.4 min on 16 vCPUs (AMD EPYC).", "Together these used 4.4 vCPU-hours."]}}